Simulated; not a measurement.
{"formula": "LaNiZn", "space_group": "P-62m", "property": "surface energy and work function", "of": {"face": "(1 0 -1 0)", "terminations": ["Ni, with La at 0.54 Å beneath it as cut", "Zn, with LaNiZn at 1.40 Å beneath it as cut"]}, "method": {"name": "r²SCAN on a slab", "program": "dft", "known_error": "In our r²SCAN tests, work functions were 0.2 eV too low on average and up to 0.7 (37 faces of 16 crystals), and five elements' mean surface energies within 21% of measurement; compounds' are untested."}, "notes": ["The slab has no spin, so any moment that Ni would take up at the face is left out.", "The surface stress is rough: in our test on one face of a metal, it went from 0.8 to 1.9 N/m with the mesh and the thickness.", "The cut breaks 21.2 La–Zn (3.25 to 3.28 Å), 10.6 La–Ni (2.92 to 3.04 Å), 10.6 Ni–Zn (2.90 Å) and 7.1 La–La (3.76 Å) bonds per nm², for the two new faces together.", "The slab's two sides differ, so its energy and stress are their means, and any pair of numbers is in the order of the terminations.", "The slab is bare and stoichiometric. A learned potential (PET-OMat) chose its cut and starting positions, from which r²SCAN relaxed it, with its middle held. A reconstruction may have been missed, and no other thickness was tried."], "values": {"mean_surface_energy_J_per_m2": 1.09, "work_function_eV": [3.2, 3.62], "mean_tensile_surface_stress_averaged_over_directions_N_per_m": 0.4, "outer_atoms_move_out_from_slab_middle_A": [{"Ni": -0.48}, {"Zn": -0.28}]}, "structure": {"cell": {"a": 7.245, "c": 3.906}, "sites": [["La", "3f", 0.4189, 0, 0], ["Ni", "1a", 0, 0, 0], ["Ni", "2d", "1/3", "2/3", 0.5], ["Zn", "3g", 0.7771, 0, 0.5]], "relaxed_in": "r²SCAN", "starting_structure": "a calculated one from the Materials Project", "slab": {"atoms": 18, "thickness_A": 12.5, "surface_cell": {"a": 3.91, "b": 7.24, "gamma": 90.0}}}, "ground_state": {"method": "r²SCAN", "program": "dft", "energy_above_hull_meV_per_atom": 7, "magnetic_order": "none"}, "notes_on_the_results": {"notes": ["Another cut of this face gives 1.08 J/m², as the mean of its two sides.", "Another cut of this face gives 1.24 J/m²."]}, "run_times": {"this_property": ["The learned potential PET-OMat, first guess at the structure, which DFT may not use (9 atoms): 6 s on 4 vCPUs (AMD EPYC).", "The learned potential PET-OMat, screening and relaxations of candidate slabs, 3 runs (at most 112 atoms): from 36 s (1 face) to 3.3 min (10 faces) on 16 vCPUs, summing to 4.8 min.", "r²SCAN relaxation in a fixed cell, 4 runs (cell with vacuum): from 46 s (27 atoms, 25 k-points, 5 steps) to 2.3 min (36 atoms, 30 k-points, 6 steps) on 16 vCPUs, summing to 5.2 min.", "r²SCAN relaxation in a fixed cell (72 atoms, 15 k-points, cell with vacuum, 5 steps): 13 s on one H100 GPU.", "r²SCAN relaxation in a fixed cell (18 atoms, 50 k-points, cell with vacuum, 5 steps): 2.9 min on 4 vCPUs (Intel Xeon 6975P-C).", "r²SCAN single point, 5 runs: from 52 s (9 atoms, 1,088 k-points) to 8.3 min (9 atoms, 1,225 k-points) on 4 vCPUs, summing to 19 min.", "r²SCAN single point, 6 runs: from 25 s (27 atoms, 64 k-points, cell with vacuum) to 5.5 min (72 atoms, 28 k-points, cell with vacuum) on 16 vCPUs, summing to 14 min.", "Together these used 7.9 vCPU-hours and 13 s of an H100.", "These runs were for 6 cuts of its faces together."]}}